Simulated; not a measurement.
{"formula": "KTl3(SeO3)2", "space_group": "C2/m", "property": "band gap", "method": {"name": "HSE06, without phonons or spin–orbit coupling, but for the values that name the coupling", "program": "dft", "known_error": "In our tests on 56 compounds of Tl, Pb or Bi, HSE06 without spin–orbit coupling missed the measured gap by 0.5 eV on average, and was usually too wide."}, "notes": ["HSE06's band edges were sought on its k-mesh, at points where the ground state's bands lie at or near their edges, and where its own levels pointed to a narrower gap. So a place that symmetry doesn't fix is usually taken from those bands, and is only rough.", "The change that spin–orbit coupling makes to the gap is from HSE06 made self-consistent with it.", "In our tests on 16 gaps under 4 eV, HSE06 with the coupling was 0.2 eV narrower than measured on average, and it can be 1 eV narrower in an ionic crystal.", "Coordinates of k are in the reciprocal axes of the conventional cell."], "structure": {"cell": {"a": 11.19, "b": 5.934, "c": 7.308, "beta": 101.67}, "sites": [["K", "2a", 0, 0, 0], ["Tl", "2c", 0, 0, 0.5], ["Tl", "4i", 0.3284, 0, 0.3479], ["Se", "4i", 0.3361, 0, 0.8418], ["O", "4i", 0.1835, 0, 0.8223], ["O", "8j", 0.1388, 0.2742, 0.2911]], "relaxed_in": "r²SCAN", "starting_structure": "a calculated one, made by putting other elements into a structure from the Materials Project or the Crystallography Open Database and relaxing it with the learned potential PET-OMat"}, "values": {"band_gap_eV": 3.65, "gap_type": "indirect", "valence_top_at": "zone-boundary point k = (1, 0, 0)", "conduction_bottom_at": "near k = (0.67, 0.17, −0.04)", "least_direct_gap_eV": 3.74, "least_direct_gap_at": "near k = (0.75, 0.17, 0.01)", "band_gap_with_spin_orbit_eV": 3.47, "least_direct_gap_with_spin_orbit_eV": 3.56}, "ground_state": {"method": "r²SCAN", "program": "dft", "energy_above_hull_meV_per_atom": 12, "band_gap_eV": 3.09, "band_gap_with_spin_orbit_eV": 2.9, "magnetic_order": "none"}, "notes_on_the_results": {"notes": ["At their nearest, the two edges' k-points lie 0.27 Å⁻¹ apart."]}, "run_times": {"this_property": ["HSE06 single point with band energies, 2 runs (12 atoms): 16 s (18 k-points, bands at 4 k-points) and 18 s (30 k-points, bands at 6 k-points) on 16 vCPUs (Intel Xeon).", "HSE06+SOC single point with band energies (12 atoms, 18 k-points, bands at 4 k-points): 2.1 min on 16 vCPUs (Intel Xeon).", "Together these used 43 vCPU-minutes."]}}